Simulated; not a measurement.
{"formula": "CeNiSn", "space_group": "P6_3/mmc", "property": "Mössbauer parameters", "of": {"nucleus": "119Sn"}, "method": {"name": "r²SCAN", "program": "dft", "known_error": "In our tests its isomer shifts missed 27 measured ones by 0.12 mm/s on average, and its splittings were typically a quarter off, and too large for tin(II)."}, "notes": ["The parameters are for atoms at rest. Velocities are for the γ ray of 23.87 keV. The splitting has the sign of eQVzz, for the excited level's tabulated quadrupole moment Q of −132 mb (Stone, IAEA, INDC(NDS)-0833, 2021).", "The hyperfine field rests on the calculated magnetic order, leaves out its orbital and dipolar parts, and isn't given as a value. At Sb in Pd₂MnSb it was 15% too large (Phys. Rev. C 13, OSTI 7362589).", "The isomer shift is against CaSnO₃ or SnO₂, from the density at the nucleus by a straight line that is fitted to the measured shifts of 27 sites. How well it ranks similar crystals hasn't been tested.", "Spin–orbit coupling is left out, which can move the gradients at and beside Ce and Sn. In our tests it moved some heavy elements' by next to nothing, and Bi's in Bi₂Se₃ by over half.", "The gradients are those of the magnetic state, whose order, uneven filling of the orbitals or slight distortion can give a site a gradient or an asymmetry that the structure's symmetry forbids.", "The remaining notes are on the crystal's structure and ground state.", "A real form can lie above another if it is made at high pressure or temperature. DFT can also misrank two forms, as r²SCAN puts rutile above anatase, and hcp Co above bcc.", "r²SCAN leaves the 4f electron of trivalent Ce at the Fermi level, which can make an insulator a metal. A partly filled 4f shell has several states in r²SCAN, and a calculation can end in one that is up to 0.1 eV per atom above the lowest.", "r²SCAN can give a metal moments that are too large, or that the real one lacks, and can choose the wrong order."], "structure": {"cell": {"a": 4.525, "c": 7.622}, "sites": [["Ce", "2a", 0, 0, 0], ["Ni", "2c", "1/3", "2/3", 0.25], ["Sn", "2d", "1/3", "2/3", 0.75]], "relaxed_in": "r²SCAN", "starting_structure": "a calculated one from the Materials Project"}, "values": {"sites": {"Sn": {"isomer_shift_mm_per_s": 1.83, "quadrupole_splitting_mm_per_s": -1.31, "Vzz_1e21_V_per_m2": 15.8, "asymmetry": 0.0, "Vzz_axis": "along c", "contact_hyperfine_field_T": null}}}, "ground_state": {"method": "r²SCAN", "program": "dft", "energy_above_hull_meV_per_atom": 80, "magnetic_order": "antiferromagnetic"}, "notes_on_the_results": {"notes": ["At Sn the calculation gives a contact hyperfine field of size 1.9 T.", "By Löwdin's projections, Sn's valence shell holds 1.37 s and 3.14 p electrons, of which the p orbital along the axis of Vzz holds 0.97 electrons, and the two across it 1.09 each on average. These counts move charge from anions to cations, so they compare only between sites with like neighbours, and to about 0.03 electron. In our tests an imbalance of under 0.2 electron followed the gradient poorly. In a few test crystals an s electron was worth about +3.6 mm/s of shift, and a p electron −0.4.", "The remaining notes are on the crystal's structure and ground state.", "The crystal lies 80 meV per atom above another structure of this formula, one built by analogy with a form of ThNiSn, in space group F-43m."]}, "run_times": {"this_property": ["r²SCAN single point with electric field gradients, 2 runs (12 atoms, spin-polarised): 1.8 min (350 k-points) and 2.8 min (686 k-points) on 16 vCPUs (AMD EPYC).", "r²SCAN single point (12 atoms, 504 k-points, spin-polarised): 2.6 min on 16 vCPUs (AMD EPYC).", "Together these used 1.9 vCPU-hours."]}}